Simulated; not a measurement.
{"formula": "Sc2MgAl9", "space_group": "P4/mmm", "property": "electric field gradients and quadrupole couplings", "method": {"name": "r²SCAN", "program": "dft", "known_error": "In our tests on 74 crystals, 83 quadrupole couplings of various elements lay typically 10% from the measured ones, and within 25% four times in five, though small ones can be far off."}, "notes": ["The gradients are for atoms at rest. Vzz is the tensor's principal value of largest size. A coupling is the size of eQVzz/h, for the isotope's tabulated quadrupole moment Q (Stone, IAEA, INDC(NDS)-0833, 2021). A site's number counts its element's sites in the structure's order."], "caution": "Some of these results are doubtful; see the notes after them.", "structure": {"cell": {"a": 4.087, "c": 12.308}, "sites": [["Sc", "2g", 0, 0, 0.3346], ["Mg", "1a", 0, 0, 0], ["Al", "1c", 0.5, 0.5, 0], ["Al", "2e", 0, 0.5, 0.5], ["Al", "2h", 0.5, 0.5, 0.3335], ["Al", "4i", 0, 0.5, 0.166]], "relaxed_in": "r²SCAN", "starting_structure": "a calculated one from the Alexandria database"}, "values": {"sites": {"Sc": {"Vzz_1e21_V_per_m2": -0.09, "asymmetry": 0.0, "isotope": "45Sc", "quadrupole_coupling_size_MHz": 0.46, "highest_NQR_line_MHz": 0.099}, "Mg": {"Vzz_1e21_V_per_m2": 0.44, "asymmetry": 0.0, "isotope": "25Mg", "quadrupole_coupling_size_MHz": 2.1, "highest_NQR_line_MHz": 0.629}, "Al1": {"Vzz_1e21_V_per_m2": 0.03}, "Al2": {"Vzz_1e21_V_per_m2": 1.71, "asymmetry": 0.0, "Vzz_axis": "at right angles to c", "isotope": "27Al", "quadrupole_coupling_size_MHz": 6.08, "highest_NQR_line_MHz": 1.82}, "Al3": {"Vzz_1e21_V_per_m2": 1.95, "asymmetry": 0.0, "Vzz_axis": "along c", "isotope": "27Al", "quadrupole_coupling_size_MHz": 6.92, "highest_NQR_line_MHz": 2.08}, "Al4": {"Vzz_1e21_V_per_m2": 1.05, "asymmetry": 0.14, "Vzz_axis": "at right angles to c", "isotope": "27Al", "quadrupole_coupling_size_MHz": 3.71, "highest_NQR_line_MHz": 1.11}}}, "ground_state": {"method": "r²SCAN", "program": "dft", "energy_above_hull_meV_per_atom": 22, "magnetic_order": "none"}, "notes_on_the_results": {"notes": ["At Al1, a coarser mesh of k-points changes the gradient by 67%.", "By Löwdin's projections, Al2's p orbital along the axis of Vzz holds 0.66 electrons, and the two across it 0.80 each on average; Al3's p orbital along the axis of Vzz holds 0.64 electrons, and the two across it 0.79 each on average; Al4's p orbital along the axis of Vzz holds 0.67 electrons, and the two across it 0.82 each on average. These counts move charge from anions to cations, so they compare only between sites with like neighbours, and to about 0.03 electron. In our tests an imbalance of under 0.2 electron followed the gradient poorly.", "At Sc and Mg, a coarser mesh of k-points may change the gradient by up to a quarter, or by 0.04 × 10²¹ V/m² where it is small.", "At Al1 the asymmetry comes out as 0.00, with Vzz along c, and 27Al's coupling and highest NQR line as 0.119 and 0.036 MHz. Only Vzz is given as a value, and it shows only that the gradient is near zero, since in a metal so small a one may be mostly the k-mesh's noise."]}, "run_times": {"this_property": ["r²SCAN single point with electric field gradients (12 atoms, 968 k-points): 5 s on 16 vCPUs (AMD EPYC).", "r²SCAN single point with electric field gradients (12 atoms, 432 k-points): 9 s on 4 vCPUs (AMD EPYC).", "r²SCAN single point (12 atoms, 432 k-points): 13 s on 4 vCPUs (AMD EPYC).", "Together these used 2.8 vCPU-minutes."]}}